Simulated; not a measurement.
{"material": "amorphous B₀.₈Hf₀.₂O₁.₃₇N₀.₁₅ on monolayer WSe₂", "family": "amorphous insulators on monolayer channels", "design": {"channel": "WSe2", "host": "B", "guest": "Hf", "share": 0.2, "nitrogen": 0.1}, "what": "one periodic stack of amorphous B₀.₈Hf₀.₂O₁.₃₇N₀.₁₅ and monolayer WSe₂, with two interfaces", "formula": "Hf12W12B48H8N10O85Se24", "method": "A stack is periodic, with one perfect trigonal prismatic sheet of 12 formula units between the two faces of a film of the insulator. The film was melted and quenched alone by the learned potential PET-MAD, with every mass set to 25 u, and four hydrogens on each face, which extra anions balance (two H₂O in an oxide). Restraints kept it within 21 Å, the anions apart, and each hydrogen on an anion near its face. That potential, with D3's dispersion, laid the sheet on the film and set the stack's height. Then r²SCAN+rVV10 relaxed its atoms for up to about eight steps at Γ, and r²SCAN at one other k-point lined up the sheet and the film's middle by the potentials at their atoms. The insulator's edges are medians over 6 cells of the glass alone, which PET-MAD quenched and r²SCAN relaxed. They are from PBE0 with 1/ε∞ of exact exchange, in one snapshot of PET-MAD's zero-point and 300 K vibrations. The sheet is cut from the 2H crystal, as r²SCAN+rVV10 relaxes that. Its edges are the free sheet's in HSE06, each moved as spin–orbit coupling moves r²SCAN's. The code is our DFT code, but for the crystal, the spin–orbit shifts and the glass's ε∞, which are VASP's.", "check_against_measurements": {"summary": "This method failed its check, against 20 barriers for holes by photoemission on MoS₂ and WS₂ of one or more layers. A change of insulator was 1.31 eV off (root mean square), where 0.5 was allowed and predicting no change gives 1.28. The values were 1.0 eV off, and the worst, one each of TiO₂ and ZnO, 2.5 eV. Three changes of channel on silica were 0.95 eV off, against 0.57. Six conduction edges by internal photoemission were from 0.4 eV too low to 1.4 eV too high. These figures are from before hydrogen was tethered to the anions in the melt. The channel's gap, which the barrier for electrons subtracts, is unchecked, as are the density, the permittivity and the bonds.", "properties": {}}, "caveats": ["The barriers rest on the dipoles of the film's faces, which the potential and the assumed amount of hydrogen set, and the standard errors leave that out. The potential feels no long-range field, and nothing keeps a film unpolarised. So a stack's barriers are for the film's middle, between faces whose own can differ by 2 eV. An insulator that is grown on a sheet may meet it quite differently, and its screening of the sheet's gap isn't included.", "A stack has a gap if r²SCAN gives it over 0.3 eV at its one k-point. The others are averaged in, and the mean is unsound if they are the majority.", "By our own rule, a cell is partly crystallised if its cations' strongest Bragg peak is over half a perfect crystal's. Glassy ones have 0.15 to 0.4 of it, and some lie between.", "The hybrid's gaps of these glasses can miss those of real films by about 2 eV either way. Silica's is 9.9 eV against a measured 8.9 (Afanas'ev and Stesmans, 2000).", "The quick quench leaves defects in some films, such as molecules of water, or silicon with under four anions."], "this_stack": {"electron_barrier_ev": 1.128, "hole_barrier_ev": 5.095, "r2scan_gap_at_one_k_point_ev": 2.26}, "mean_of_all_stacks": {"electron_barrier_ev": 2.152, "hole_barrier_ev": 4.079, "percent_with_a_gap": 100.0}, "partly_crystallised": false, "strongest_bragg_peak_of_the_cations": 0.162, "closest_pair_across_without_hydrogen": {"atoms": "Se–O", "angstrom": 3.04}, "hydrogens_on_no_anion": 0, "oxygens_with_two_or_more_hydrogens": 1, "quench_ps": 14.7, "structure_from_learned_potential": {"lattice_angstrom": [[11.424, 0.0, 0.0], [-5.712, 9.894, 0.0], [0.0, 0.0, 28.127]], "sites_fractional": [["W", 0.1568, 0.6676, 0.0599], ["Se", 0.8239, 0.3351, 0.0001], ["Se", 0.8232, 0.3338, 0.1185], ["W", 0.3246, 0.0009, 0.0597], ["Se", 0.9908, 0.6677, 0.0006], ["Se", 0.9906, 0.6679, 0.1192], ["W", 0.1571, 0.168, 0.0597], ["Se", 0.8252, 0.8343, 0.0003], ["Se", 0.8244, 0.8348, 0.1187], ["W", 0.3236, 0.5014, 0.0591], ["Se", 0.9909, 0.1678, 0.0003], ["Se", 0.9903, 0.1679, 0.1186], ["W", 0.4909, 0.8343, 0.0594], ["Se", 0.1566, 0.5015, 0.0002], ["Se", 0.157, 0.5005, 0.1186], ["W", 0.4909, 0.3347, 0.0593], ["Se", 0.158, 0.0011, 0.0006], ["Se", 0.1584, 0.002, 0.1188], ["W", 0.6584, 0.6679, 0.0594], ["Se", 0.3236, 0.3341, 0.0006], ["Se", 0.3243, 0.3359, 0.1179], ["W", 0.8238, 0.0008, 0.0594], ["Se", 0.4916, 0.6676, 0.0], ["Se", 0.4908, 0.6674, 0.1184], ["W", 0.6574, 0.1673, 0.0591], ["Se", 0.3233, 0.8336, 0.0009], ["Se", 0.3246, 0.8345, 0.119], ["W", 0.8243, 0.5016, 0.0597], ["Se", 0.4903, 0.1677, 0.0002], ["Se", 0.4917, 0.1684, 0.1182], ["W", 0.991, 0.8342, 0.0598], ["Se", 0.6579, 0.501, 0.0004], ["Se", 0.6567, 0.5006, 0.1188], ["W", 0.9901, 0.3344, 0.0594], ["Se", 0.6572, 0.0004, 0.9999], ["Se", 0.6574, 0.0012, 0.1185], ["O", 0.7072, 0.075, 0.7412], ["O", 0.6551, 0.7848, 0.5062], ["O", 0.1148, 0.1026, 0.5695], ["N", 0.7412, 0.0235, 0.4813], ["B", 0.1744, 0.0337, 0.7963], ["B", 0.1925, 0.8172, 0.307], ["O", 0.7379, 0.8954, 0.686], ["N", 0.2378, 0.3254, 0.3915], ["O", 0.4344, 0.2713, 0.5907], ["B", 0.4149, 0.1624, 0.5659], ["O", 0.4495, 0.774, 0.3672], ["O", 0.5303, 0.0286, 0.5003], ["B", 0.9478, 0.3259, 0.7607], ["O", 0.1082, 0.837, 0.3377], ["O", 0.2246, 0.5284, 0.3823], ["O", 0.6416, 0.0098, 0.3149], ["N", 0.3662, 0.3069, 0.4606], ["Hf", 0.1816, 0.2474, 0.7507], ["O", 0.961, 0.0813, 0.6279], ["B", 0.9603, 0.9869, 0.8312], ["O", 0.3664, 0.172, 0.8542], ["O", 0.5417, 0.2791, 0.4921], ["B", 0.0627, 0.5791, 0.7536], ["O", 0.1223, 0.0528, 0.4868], ["O", 0.8897, 0.5247, 0.8577], ["O", 0.8164, 0.3098, 0.7622], ["B", 0.8185, 0.1256, 0.4376], ["O", 0.3809, 0.5034, 0.332], ["B", 0.9895, 0.0147, 0.6639], ["O", 0.599, 0.702, 0.6308], ["Hf", 0.4884, 0.6029, 0.5065], ["B", 0.3183, 0.3811, 0.4343], ["O", 0.4678, 0.1409, 0.4028], ["B", 0.6995, 0.1881, 0.7445], ["O", 0.7203, 0.6038, 0.7889], ["O", 0.6008, 0.5012, 0.467], ["O", 0.0545, 0.1505, 0.3442], ["B", 0.2748, 0.5675, 0.4281], ["O", 0.333, 0.1077, 0.3102], ["O", 0.3647, 0.9106, 0.7486], ["O", 0.1657, 0.9251, 0.8192], ["O", 0.0025, 0.7195, 0.4166], ["O", 0.9523, 0.5985, 0.7529], ["O", 0.5831, 0.4757, 0.628], ["B", 0.9613, 0.6655, 0.532], ["O", 0.1438, 0.1174, 0.2499], ["B", 0.8158, 0.9214, 0.4026], ["B", 0.4476, 0.9083, 0.7845], ["Hf", 0.0288, 0.8964, 0.4344], ["B", 0.5925, 0.9, 0.2856], ["O", 0.0117, 0.0692, 0.7091], ["N", 0.0727, 0.3948, 0.6223], ["Hf", 0.8306, 0.0031, 0.7479], ["O", 0.2394, 0.6502, 0.452], ["B", 0.4947, 0.4089, 0.5913], ["Hf", 0.0503, 0.628, 0.3689], ["O", 0.9002, 0.0761, 0.5461], ["O", 0.9736, 0.3677, 0.5406], ["O", 0.0515, 0.4552, 0.7592], ["O", 0.6933, 0.0823, 0.5622], ["B", 0.5215, 0.7185, 0.7872], ["O", 0.5894, 0.1973, 0.7351], ["O", 0.6787, 0.8803, 0.2575], ["O", 0.917, 0.6689, 0.5766], ["B", 0.2817, 0.6955, 0.4982], ["O", 0.4465, 0.5873, 0.7982], ["O", 0.5346, 0.9175, 0.4314], ["O", 0.9724, 0.2224, 0.7593], ["O", 0.6572, 0.7755, 0.7733], ["O", 0.8504, 0.9903, 0.8198], ["N", 0.3567, 0.5173, 0.4484], ["Hf", 0.9564, 0.7533, 0.7009], ["B", 0.9951, 0.4019, 0.5879], ["O", 0.5091, 0.3906, 0.3428], ["O", 0.8449, 0.8893, 0.4552], ["B", 0.1588, 0.1853, 0.3808], ["B", 0.3613, 0.4543, 0.7856], ["O", 0.5026, 0.114, 0.5732], ["O", 0.986, 0.8975, 0.6548], ["O", 0.9033, 0.5956, 0.3247], ["Hf", 0.7865, 0.4763, 0.8006], ["O", 0.3894, 0.3822, 0.7532], ["B", 0.8886, 0.4271, 0.5355], ["O", 0.945, 0.5531, 0.5108], ["B", 0.9149, 0.5794, 0.6106], ["B", 0.7838, 0.0709, 0.5342], ["B", 0.5001, 0.3661, 0.4742], ["Hf", 0.3307, 0.111, 0.4492], ["B", 0.1731, 0.0843, 0.5308], ["O", 0.3042, 0.0955, 0.5344], ["O", 0.0929, 0.7939, 0.8897], ["O", 0.2678, 0.1141, 0.7638], ["O", 0.2278, 0.7655, 0.5197], ["O", 0.8968, 0.8784, 0.3774], ["B", 0.5042, 0.5022, 0.3285], ["B", 0.6304, 0.6028, 0.6429], ["O", 0.9025, 0.4587, 0.5916], ["Hf", 0.8082, 0.6945, 0.3364], ["B", 0.7324, 0.1458, 0.3205], ["O", 0.4558, 0.8122, 0.285], ["B", 0.2583, 0.1723, 0.2278], ["O", 0.9278, 0.6046, 0.6562], ["Hf", 0.4645, 0.1648, 0.7897], ["O", 0.9731, 0.9004, 0.8622], ["B", 0.7029, 0.5085, 0.4324], ["O", 0.3522, 0.8591, 0.8904], ["O", 0.8699, 0.186, 0.3253], ["O", 0.0363, 0.7908, 0.508], ["O", 0.6837, 0.2308, 0.3227], ["O", 0.9458, 0.4411, 0.3963], ["B", 0.6941, 0.7781, 0.6668], ["O", 0.2212, 0.9051, 0.4573], ["B", 0.1657, 0.8195, 0.4946], ["B", 0.576, 0.0774, 0.546], ["N", 0.866, 0.0748, 0.4013], ["O", 0.491, 0.0147, 0.8152], ["O", 0.0807, 0.0747, 0.8052], ["B", 0.1328, 0.3664, 0.655], ["B", 0.279, 0.4502, 0.3643], ["Hf", 0.1314, 0.0126, 0.3118], ["B", 0.2346, 0.8129, 0.7373], ["O", 0.8083, 0.2379, 0.4398], ["B", 0.838, 0.3678, 0.4228], ["O", 0.7289, 0.6725, 0.6783], ["Hf", 0.506, 0.2193, 0.34], ["O", 0.2306, 0.382, 0.8025], ["O", 0.7352, 0.5983, 0.3987], ["N", 0.1967, 0.8828, 0.2609], ["B", 0.5954, 0.9867, 0.4707], ["O", 0.9252, 0.8586, 0.2864], ["B", 0.9904, 0.0865, 0.5815], ["O", 0.4729, 0.4781, 0.5565], ["O", 0.1951, 0.341, 0.6869], ["B", 0.3792, 0.7709, 0.3263], ["N", 0.7415, 0.4068, 0.442], ["B", 0.5576, 0.8468, 0.3952], ["B", 0.6832, 0.338, 0.4868], ["B", 0.9292, 0.1408, 0.356], ["O", 0.6131, 0.324, 0.818], ["O", 0.3723, 0.6771, 0.5225], ["B", 0.7468, 0.7245, 0.773], ["O", 0.6186, 0.6129, 0.3122], ["B", 0.4257, 0.2686, 0.8845], ["N", 0.2406, 0.7368, 0.3276], ["O", 0.4739, 0.8061, 0.791], ["O", 0.1931, 0.6821, 0.7504], ["O", 0.4772, 0.3573, 0.9152], ["O", 0.1505, 0.8451, 0.7148], ["B", 0.7477, 0.8903, 0.4825], ["N", 0.1758, 0.0749, 0.3954], ["O", 0.6732, 0.84, 0.3927], ["O", 0.3684, 0.2233, 0.2073], ["B", 0.0772, 0.8732, 0.8577], ["O", 0.87, 0.8174, 0.7534], ["O", 0.7503, 0.3343, 0.5248], ["H", 0.8773, 0.8924, 0.2676], ["H", 0.2839, 0.9242, 0.2421], ["H", 0.1194, 0.82, 0.2391], ["H", 0.6309, 0.7924, 0.2428], ["H", 0.9577, 0.6062, 0.873], ["H", 0.3845, 0.796, 0.8913], ["H", 0.1849, 0.8057, 0.888], ["H", 0.4084, 0.9262, 0.8663]]}, "structure_after_r2scan": {"lattice_angstrom": [[11.424, 0.0, 0.0], [-5.712, 9.894, 0.0], [0.0, 0.0, 28.127]], "sites_fractional": [["W", 0.1597, 0.6912, 0.0736], ["Se", 0.8268, 0.3585, 0.014], ["Se", 0.8259, 0.3574, 0.1327], ["W", 0.3275, 0.0251, 0.0732], ["Se", 0.9929, 0.6908, 0.0142], ["Se", 0.9929, 0.6913, 0.1329], ["W", 0.1598, 0.1917, 0.0736], ["Se", 0.8267, 0.8577, 0.0141], ["Se", 0.8273, 0.8578, 0.1328], ["W", 0.3258, 0.5243, 0.0737], ["Se", 0.9932, 0.1913, 0.0141], ["Se", 0.993, 0.1911, 0.133], ["W", 0.4938, 0.8584, 0.0734], ["Se", 0.1597, 0.5247, 0.0141], ["Se", 0.1593, 0.5244, 0.1331], ["W", 0.4926, 0.3576, 0.0733], ["Se", 0.1604, 0.0252, 0.0139], ["Se", 0.1609, 0.0248, 0.1325], ["W", 0.6603, 0.6907, 0.0735], ["Se", 0.3257, 0.3582, 0.0142], ["Se", 0.3263, 0.3583, 0.1329], ["W", 0.8265, 0.0245, 0.0735], ["Se", 0.4931, 0.6909, 0.0142], ["Se", 0.4936, 0.6914, 0.1327], ["W", 0.6597, 0.191, 0.0731], ["Se", 0.3267, 0.8578, 0.0141], ["Se", 0.3271, 0.8584, 0.1327], ["W", 0.8258, 0.5245, 0.0736], ["Se", 0.4933, 0.1918, 0.0136], ["Se", 0.4941, 0.1913, 0.1325], ["W", 0.9936, 0.858, 0.0733], ["Se", 0.6592, 0.5239, 0.0138], ["Se", 0.6589, 0.5237, 0.133], ["W", 0.993, 0.3579, 0.0735], ["Se", 0.6601, 0.0243, 0.0138], ["Se", 0.6601, 0.0253, 0.1328], ["O", 0.688, 0.0599, 0.7417], ["O", 0.6683, 0.7823, 0.4999], ["O", 0.1243, 0.095, 0.5651], ["N", 0.7548, 0.0213, 0.4765], ["B", 0.1544, 0.0258, 0.8005], ["B", 0.1915, 0.8172, 0.3021], ["O", 0.7281, 0.8895, 0.6831], ["N", 0.2592, 0.3293, 0.3816], ["O", 0.4443, 0.2696, 0.5845], ["B", 0.4257, 0.1612, 0.5593], ["O", 0.47, 0.7825, 0.3581], ["O", 0.5446, 0.0286, 0.4938], ["B", 0.9268, 0.3128, 0.7619], ["O", 0.0967, 0.8275, 0.3313], ["O", 0.2455, 0.5318, 0.3714], ["O", 0.6921, 0.9997, 0.306], ["N", 0.3781, 0.3093, 0.4536], ["Hf", 0.1648, 0.2388, 0.752], ["O", 0.971, 0.0766, 0.6242], ["B", 0.9334, 0.9707, 0.831], ["O", 0.3489, 0.1542, 0.8618], ["O", 0.5514, 0.2754, 0.4837], ["B", 0.04, 0.5663, 0.7564], ["O", 0.1328, 0.0532, 0.4812], ["O", 0.8712, 0.5142, 0.8534], ["O", 0.7946, 0.2937, 0.7645], ["B", 0.8322, 0.1253, 0.4335], ["O", 0.4044, 0.5083, 0.3224], ["B", 0.9848, 0.0068, 0.6627], ["O", 0.5968, 0.6995, 0.6258], ["Hf", 0.504, 0.5995, 0.4975], ["B", 0.3379, 0.3858, 0.4248], ["O", 0.4791, 0.1485, 0.3918], ["B", 0.6758, 0.1697, 0.7482], ["O", 0.696, 0.5856, 0.7848], ["O", 0.6147, 0.5, 0.4606], ["O", 0.0638, 0.1543, 0.3391], ["B", 0.2967, 0.5724, 0.4168], ["O", 0.3246, 0.0842, 0.3068], ["O", 0.3381, 0.9029, 0.7601], ["O", 0.1466, 0.9185, 0.8242], ["O", 0.0198, 0.7208, 0.4134], ["O", 0.9285, 0.5818, 0.751], ["O", 0.5785, 0.4722, 0.6244], ["B", 0.9781, 0.6715, 0.5283], ["O", 0.1681, 0.135, 0.2477], ["B", 0.8295, 0.9219, 0.3965], ["B", 0.4274, 0.8931, 0.7921], ["Hf", 0.0426, 0.8992, 0.4287], ["B", 0.6043, 0.9009, 0.2754], ["O", 0.9986, 0.0602, 0.7079], ["N", 0.0691, 0.398, 0.6227], ["Hf", 0.8158, 0.9928, 0.7466], ["O", 0.2576, 0.6526, 0.4409], ["B", 0.501, 0.4064, 0.585], ["Hf", 0.0682, 0.629, 0.3665], ["O", 0.911, 0.0716, 0.5422], ["O", 0.977, 0.3675, 0.5393], ["O", 0.0305, 0.4425, 0.7609], ["O", 0.7063, 0.0838, 0.5562], ["B", 0.5004, 0.7032, 0.7888], ["O", 0.5633, 0.1764, 0.7421], ["O", 0.663, 0.8603, 0.2422], ["O", 0.9349, 0.6785, 0.573], ["B", 0.297, 0.6938, 0.4879], ["O", 0.4246, 0.5748, 0.8035], ["O", 0.5532, 0.9244, 0.4235], ["O", 0.9534, 0.2104, 0.7587], ["O", 0.6326, 0.7575, 0.7715], ["O", 0.8238, 0.9739, 0.8183], ["N", 0.3794, 0.5237, 0.4373], ["Hf", 0.9392, 0.7403, 0.7021], ["B", 0.994, 0.4018, 0.5866], ["O", 0.5213, 0.3854, 0.3341], ["O", 0.8595, 0.8886, 0.4496], ["B", 0.1725, 0.1879, 0.3741], ["B", 0.3401, 0.444, 0.7883], ["O", 0.5149, 0.1146, 0.5663], ["O", 0.9762, 0.8864, 0.6556], ["O", 0.9163, 0.5829, 0.3228], ["Hf", 0.7587, 0.4567, 0.7994], ["O", 0.3681, 0.3802, 0.7526], ["B", 0.8949, 0.43, 0.5327], ["O", 0.9564, 0.5562, 0.5079], ["B", 0.9191, 0.584, 0.6072], ["B", 0.796, 0.0685, 0.5293], ["B", 0.5118, 0.3653, 0.4671], ["Hf", 0.3458, 0.1141, 0.4402], ["B", 0.1837, 0.0815, 0.5253], ["O", 0.3151, 0.0946, 0.5285], ["O", 0.0565, 0.7712, 0.8906], ["O", 0.2533, 0.1097, 0.7701], ["O", 0.2412, 0.7604, 0.5102], ["O", 0.9128, 0.8816, 0.371], ["B", 0.5246, 0.5007, 0.3199], ["B", 0.6239, 0.5985, 0.6395], ["O", 0.9033, 0.4614, 0.5884], ["Hf", 0.8313, 0.6931, 0.3308], ["B", 0.7454, 0.1362, 0.3134], ["O", 0.4664, 0.8459, 0.2792], ["B", 0.2949, 0.2058, 0.2367], ["O", 0.9204, 0.6041, 0.653], ["Hf", 0.4416, 0.1394, 0.7993], ["O", 0.9444, 0.8842, 0.8622], ["B", 0.7199, 0.5097, 0.4264], ["O", 0.3018, 0.797, 0.8908], ["O", 0.8831, 0.2022, 0.3254], ["O", 0.0545, 0.7946, 0.5036], ["O", 0.6716, 0.1975, 0.3102], ["O", 0.9709, 0.4443, 0.3967], ["B", 0.6854, 0.7725, 0.6638], ["O", 0.2381, 0.91, 0.4514], ["B", 0.1811, 0.8207, 0.4877], ["B", 0.589, 0.0779, 0.5396], ["N", 0.8771, 0.0742, 0.3966], ["O", 0.4804, 0.9963, 0.824], ["O", 0.0548, 0.0605, 0.8057], ["B", 0.1218, 0.3613, 0.6555], ["B", 0.3004, 0.453, 0.3538], ["Hf", 0.1259, 0.0072, 0.3045], ["B", 0.211, 0.8041, 0.7458], ["O", 0.8233, 0.2384, 0.4372], ["B", 0.8574, 0.3702, 0.4202], ["O", 0.7161, 0.6647, 0.6768], ["Hf", 0.5063, 0.2095, 0.3262], ["O", 0.21, 0.3659, 0.806], ["O", 0.7536, 0.6029, 0.3939], ["N", 0.1867, 0.8719, 0.2549], ["B", 0.6114, 0.988, 0.4642], ["O", 0.9252, 0.8556, 0.2782], ["B", 0.001, 0.0804, 0.5778], ["O", 0.4862, 0.4756, 0.5486], ["O", 0.1779, 0.33, 0.6881], ["B", 0.3946, 0.7926, 0.3208], ["N", 0.7572, 0.4075, 0.4365], ["B", 0.575, 0.8509, 0.3878], ["B", 0.6942, 0.3383, 0.4805], ["B", 0.941, 0.1471, 0.3524], ["O", 0.5916, 0.3073, 0.8225], ["O", 0.386, 0.6723, 0.512], ["B", 0.723, 0.7083, 0.7711], ["O", 0.6436, 0.6099, 0.3062], ["B", 0.4018, 0.255, 0.8913], ["N", 0.2561, 0.7559, 0.3256], ["O", 0.4525, 0.7902, 0.7906], ["O", 0.1694, 0.6725, 0.758], ["O", 0.4493, 0.3496, 0.9195], ["O", 0.1305, 0.8365, 0.7208], ["B", 0.7619, 0.8888, 0.4767], ["N", 0.1854, 0.0765, 0.39], ["O", 0.6871, 0.8376, 0.3879], ["O", 0.4179, 0.2717, 0.2291], ["B", 0.0495, 0.8581, 0.8601], ["O", 0.8481, 0.8042, 0.753], ["O", 0.7572, 0.3396, 0.5205], ["H", 0.87, 0.8698, 0.2555], ["H", 0.2706, 0.908, 0.2343], ["H", 0.1053, 0.8061, 0.2352], ["H", 0.6, 0.7872, 0.2222], ["H", 0.9277, 0.5902, 0.8738], ["H", 0.3282, 0.7291, 0.8899], ["H", 0.1443, 0.7736, 0.8895], ["H", 0.3769, 0.8788, 0.8776]]}, "definitions": "The barrier for holes is the channel's valence edge less the insulator's, and that for electrons is the insulator's conduction edge less the channel's. By our own rule, the glass's valence edge passes over one filled level for every 20 anions, which in oxides usually puts it 0.2 to 0.7 eV under the highest, and with nitrogen can put it further. Its conduction edge passes over up to as many empty levels that are spread over fewer than ten atoms.", "run_times": ["r²SCAN and HSE06 on the channel in our DFT code, 2 runs (3 to 12 atoms): 24 to 45 s each on 16 vCPUs (AMD EPYC, Intel Xeon).", "melt, quench and vibrations of the glass with PET-MAD, 6 runs (126 atoms): 2,631 to 3,437 s each on 4 vCPUs (AMD EPYC).", "r²SCAN relaxation of the glass in our DFT code, 6 runs (126 atoms): 269 to 983 s each on 16 vCPUs (AMD EPYC, Intel Xeon).", "levels of the glass in our DFT code, once with HSE06 and twice with dielectric-dependent PBE0, 6 runs (126 atoms): 377 to 813 s each on 16 vCPUs (AMD EPYC, Intel Xeon).", "melt and quench of the film with PET-MAD, 16 runs (163 atoms): 1,675 to 3,183 s each on 4 vCPUs (AMD EPYC, Intel Xeon).", "relaxation of the sheet on the film with PET-MAD and D3, 16 runs (199 atoms): 659 to 969 s each on 4 vCPUs (AMD EPYC).", "r²SCAN+rVV10 relaxation of the stack in our DFT code, 15 runs (199 atoms): 101 to 188 s each on 16 vCPUs (AMD EPYC).", "r²SCAN+rVV10 relaxation of the stack in our DFT code, with no result as it stopped with an error, 2 runs: 272 to 285 s each on 16 vCPUs (AMD EPYC)."]}